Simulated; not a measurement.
{"formula": "YbPdIn2", "space_group": "Cmcm", "property": "dilute substitutional solute", "of": {"solute": "Mn"}, "method": {"name": "r²SCAN supercell, relaxed in a fixed cell and corrected for its strain", "program": "dft", "known_error": "In pure non-magnetic metals, plain r²SCAN missed 22 measured heats of solution by 0.13 eV on average and up to 0.5, 32 changes of volume by 0.6 Å³ and up to 3.8, with transition metals' the worst, and 18 bindings with a vacancy by 0.07 eV and up to 0.2, and all three heats at saturation were 0.3 to 0.7 eV too high; no compound was checked."}, "notes": ["One atom of Mn took the place of one of In or Yb or Pd in a supercell of 48 atoms that repeats every 10.3 Å, and the atoms were relaxed in the fixed cell. Each of three unlike sites was calculated.", "The values leave out spin–orbit coupling.", "The remaining notes are on the crystal's structure and ground state.", "r²SCAN binds trivalent Yb too weakly, by about 0.6 eV for each Yb atom beyond its usual error, and divalent YbCl₂ by 0.4, in our tests against measurement. It also puts Yb's filled 4f levels too high, which narrows the gap of a compound of divalent Yb or closes it."], "caution": "The crystal's structure or ground state is in some doubt; see the notes after the results.", "structure": {"cell": {"a": 4.442, "b": 10.342, "c": 7.767}, "sites": [["Yb", "4c", 0, 0.0681, 0.25], ["Pd", "4c", 0, 0.784, 0.25], ["In", "8f", 0, 0.3576, 0.0519]], "relaxed_in": "r²SCAN", "starting_structure": "a calculated one from the Materials Project"}, "values": {"replaces": "In", "heat_of_solution_from_its_element_eV": 0.28, "chemical_potential_of_the_replaced_atom_for_that_heat_from_its_element_eV": -0.42, "heat_of_solution_at_saturation_eV": 0.28, "change_of_volume_Å3_per_solute_atom": -4.7, "solute_moment_μB": 4.2}, "ground_state": {"method": "r²SCAN", "program": "dft", "energy_above_hull_meV_per_atom": 0, "magnetic_order": "none"}, "notes_on_the_results": {"notes": ["Its heat of solution on In is 0.28 eV, counted from antiferromagnetic δ-Mn (space group Im-3m, lower in r²SCAN than its usual form). That is for the growth of the host that favours the solute most, with a chemical potential, counted from the element at 0 K, of −0.42 eV for In, in equilibrium with solid YbPdIn (structure by analogy). The heat would be 0.60 eV on Yb and 0.64 eV on Pd, in the growth that favours each. So those differences needn't be site preferences. The Mn prefers the site of In to that of Yb by 0.45 eV where the host is grown poorest in In, the site of In to that of Yb by 0.10 eV where it is poorest in Yb, and the site of In to that of Pd by 0.15 eV where it is poorest in Pd. None of the compounds of Mn that were calculated would form first in that growth, so the heat at saturation is the same. The higher the heat at saturation, the less dissolves.", "With the Mn on In, relaxing moves the nearest atoms: 3 Pd by 0.01 Å inwards on average; 4 In by 0.07 Å inwards on average. The Mn ends 0.15 Å off the site, and as nearest neighbours has 3 Pd at 2.70 to 2.75 Å, 4 In at 2.99 to 3.12 Å and 1 Yb at 3.24 Å. By the cell's stress and the host's bulk modulus, each atom of Mn would shrink the crystal by 4.7 Å³, or 21% of a mean atom's volume. The Mn has a moment of 4.22 μB. A real solute's may fluctuate or be screened, which this calculation can't show, and its size and heat depend on it. The cell has a net moment of 5.32 μB, along the solute's. The host's largest moments, up to 0.12 μB, are on 2 Yb at 3.3 Å and 2 Yb at 3.5 Å from the solute's site.", "On Yb the Mn would change the volume by −8.3 Å³, has a moment of 4.46 μB, and has 3 Pd at 2.80 to 3.04 Å and 10 In at 3.28 to 3.46 Å. On Pd it would change the volume by +3.2 Å³, has a moment of 3.88 μB, and has 6 In at 2.78 to 2.83 Å and 3 Yb at 3.00 to 3.19 Å.", "No site between the atoms was calculated. Each cell was relaxed again after the Mn had been pushed 0.3 Å off its place, so that no symmetry could hold it. That gained no more than 0.02 eV. A lower form may still have been missed. Zero-point motion and the entropy of vibrations are left out.", "The remaining notes are on the crystal's structure and ground state.", "Learned potentials relaxed some other structures of this formula and put them higher, and DFT didn't calculate them, so one may still be lower.", "Spin–orbit coupling takes the ground state's density of states at the Fermi level from 0.73 to 1.71 per eV per atom. So large a change may come from a sharp peak, and is then unreliable."]}, "run_times": {"this_property": ["Choice of a supercell: 3 s on 16 vCPUs (AMD EPYC).", "r²SCAN single point, 9 runs: from 8 s (8 atoms, 864 k-points) to 26 min (48 atoms, 144 k-points, spin-polarised) on 16 vCPUs, summing to 60 min.", "r²SCAN relaxation in a fixed cell, 12 runs (48 atoms, 3×3×3 k-mesh): from 68 s (6 steps) to 9.7 min (spin-polarised, 5 steps) on 16 vCPUs, summing to 43 min.", "Together these used 28 vCPU-hours.", "Its runs, timed or not, include those on the perfect crystal, but not any shared ones behind its elements' energies and its competing phases."]}}